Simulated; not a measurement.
{"material": "amorphous Zr₅₇Mg₄₃ oxide", "nominal_atomic_percent": {"Mg": 16.73, "O": 61.09, "Zr": 22.18}, "how_its_cells_were_made": "The learned potential PET-MAD-S 1.6 cooled 6 melts of about 99 atoms (starting temperature 3500 to 3900 K) at 80 to 740 K/ps, with its pressure corrected to DFT's, to 45% of their starting temperature, and then to 300 K in a few ps. VASP, in r²SCAN+rVV10 without spin, then relaxed each glass's atoms and volume at 0 K. Springs kept the hot anions from pairing. So fast a quench leaves more disorder than a real glass has, and the composition may really crystallise or unmix.", "cell": "Number 4 of 6. One cell's values scatter about the glass's.", "atoms_in_the_cell": {"Mg": 17, "O": 61, "Zr": 22}, "structure": {"method": "A learned potential's quench, last relaxed in r²SCAN+rVV10 by our DFT code.", "cubic_cell_side_angstrom": 10.704, "positions_angstrom": {"Mg": [[2.16, 4.27, 9.48], [8.09, 8.75, 5.2], [2.58, 9.44, 5.13], [3.44, 1.17, 3.79], [6.35, 9.68, 2.51], [7.21, 6.12, 2.76], [8.23, 4.05, 0.73], [2.71, 2.23, 0.79], [1.92, 7.34, 10.05], [7.83, 8.73, 8.03], [10.46, 2.57, 9.69], [3.64, 4.49, 6.27], [9.39, 0.67, 1.79], [9.3, 3.46, 3.62], [6.27, 5.85, 7.67], [7.89, 3.58, 8.48], [1.58, 9.88, 1.95]], "O": [[5.31, 6.43, 3.08], [1.48, 7.82, 5.84], [2.45, 0.35, 0.64], [0.67, 6.76, 2.68], [9.54, 10.33, 5.41], [7.11, 9.89, 6.67], [1.31, 2.85, 8.27], [5.53, 4.05, 1.94], [4.2, 8.77, 6.17], [9.59, 4.56, 2.0], [4.79, 3.74, 4.79], [9.46, 2.42, 7.91], [9.34, 10.2, 8.12], [2.89, 5.97, 8.92], [7.37, 4.39, 6.69], [9.8, 5.29, 7.41], [5.32, 0.54, 3.44], [9.4, 1.24, 10.64], [9.27, 7.44, 0.21], [5.26, 0.89, 10.7], [3.73, 0.66, 5.66], [4.52, 6.19, 6.8], [10.33, 1.84, 2.98], [9.16, 7.85, 6.65], [5.98, 4.35, 9.01], [3.84, 3.38, 10.3], [3.33, 5.59, 1.34], [1.16, 3.27, 0.33], [5.08, 9.13, 1.11], [0.57, 7.71, 8.54], [1.84, 0.0, 3.73], [3.33, 5.95, 4.56], [7.54, 8.08, 2.0], [3.71, 2.46, 2.43], [0.73, 5.83, 10.45], [7.67, 6.87, 8.84], [4.02, 2.92, 7.39], [3.17, 8.67, 8.93], [2.43, 8.46, 0.84], [3.56, 8.46, 3.59], [7.13, 5.65, 0.78], [3.68, 0.71, 8.72], [8.95, 7.31, 4.05], [7.39, 2.57, 3.21], [9.22, 4.31, 9.8], [6.82, 6.94, 5.93], [7.0, 1.63, 8.45], [10.33, 9.68, 2.19], [5.12, 6.94, 10.59], [9.41, 2.35, 5.44], [7.09, 9.43, 9.73], [10.3, 4.84, 4.91], [6.93, 2.68, 0.21], [7.77, 4.89, 4.17], [7.43, 0.34, 1.59], [1.78, 4.37, 3.27], [1.73, 5.01, 6.42], [1.36, 10.49, 6.61], [1.4, 2.3, 5.59], [6.3, 8.96, 4.32], [6.74, 1.48, 5.77]], "Zr": [[1.3, 6.01, 4.65], [6.71, 3.35, 5.01], [5.22, 4.97, 0.13], [0.22, 0.94, 4.59], [7.55, 0.66, 10.25], [7.04, 7.66, 0.06], [0.76, 4.85, 1.56], [5.56, 10.49, 5.47], [5.92, 1.98, 1.95], [3.86, 4.52, 3.07], [0.08, 3.59, 6.65], [3.81, 10.03, 10.36], [5.07, 2.33, 9.04], [9.76, 6.22, 9.28], [8.64, 5.96, 5.75], [2.56, 1.44, 7.2], [2.93, 7.31, 7.49], [9.67, 7.84, 2.2], [5.01, 7.3, 4.98], [8.47, 0.93, 6.82], [3.96, 7.6, 1.85], [10.7, 9.06, 7.14]]}}, "density": {"method": "The volume that VASP's r²SCAN+rVV10 gave after the learned potential's quench.", "known_error": "It was 4% from the measured density (root mean square) in 45 oxide glasses and dense films.", "g_per_cm3": 4.6}, "thermal_conductivity": {"method": "Calculated by the harmonic theory of Allen and Feldman, in r²SCAN+rVV10 without spin, by our plane-wave PAW DFT code. That relaxed the cell's atoms again at its volume, to 0.003 eV/Å, and found its force constants by perturbation theory, at 500 eV and Γ. They were interpolated to 4×4×4 wavevectors, with the long-ranged forces of the Born charges. A mode's diffusivity sums its couplings to the others by the heat flux, and we gave that sum's delta function a Gaussian's standard deviation of 1.2 meV, which is four spacings of the lower half of the modes. The modes have Bose–Einstein statistics, and the structure is frozen at every temperature. Anharmonicity, the long free paths of sound waves, any electrons' heat and a film's interfaces are left out.", "known_error": "It usually reads low, and it failed its check on films. For about 55 bulk oxide glasses at room temperature, it gave a median 0.8 of the measured value, and 0.65 to 1.1 for eight in ten. About a quarter of those were measured as diffusivities, which we multiplied by our own heat capacities. For 19 oxide and nitride films the median was 0.8 too, but that range was 0.5 to 1.6, and it predicted the changes between one laboratory's films no better than assuming none. In–Zn and In–Ga–Zn oxides read 0.45 to 0.75, and no oxide of Hf or Zr could be checked. Other temperatures are nearly unchecked, and the cold values can be much lower still, as Si₃N₄'s was at 100 K.", "at_300_k_w_per_m_k": 1.06, "along_x_y_and_z_at_300_k_w_per_m_k": [1.03, 1.09, 1.07], "by_temperature_w_per_m_k": {"100 K": 0.478, "150 K": 0.709, "200 K": 0.873, "250 K": 0.986, "300 K": 1.06, "400 K": 1.16, "500 K": 1.21, "600 K": 1.24}}, "dielectric_response": {"method": "Perturbation theory in r²SCAN+rVV10 by our DFT code, on a shifted 2×2×2 mesh, with the ions' part from the harmonic modes at Γ. One soft mode can dominate that part in a cell.", "known_error": "These weren't themselves checked against measurements. In 356 oxide cells both constants were a median 2% above those of a method in VASP, whose static constant erred by about 25% against measured oxides. That one was 1.6 to 1.8 times too high for five of nine films with much La or Zr, and only 0.4 to 0.6 of the four highest measured constants, those of Nb₂O₅, SrTa₂O₆, LaLuO₃ and a bismuth borate.", "electronic_dielectric_constant": 3.94, "static_dielectric_constant": 16.9, "mean_born_charges_e": {"Mg": 2.11, "O": -2.33, "Zr": 4.84}}, "notes_on_the_results": {"remarks": ["3 of the 6 melts showed Bragg peaks at first, and ended amorphous only when cooled again, faster."]}, "run_times": ["r²SCAN+rVV10 relaxation, perturbation theory with a field and Allen–Feldman sums in our DFT code (100 atoms): 430 s on 16 vCPUs (AMD EPYC)."]}